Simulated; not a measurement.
{"formula": "Ca2MnSbO6", "space_group": "P2_1/m", "property": "pair of antisites", "of": {"defect": "Mn and Sb on each other's sites", "charge": 0}, "method": {"name": "r²SCAN+U (U = 1.7 eV on Mn) supercell, relaxed in a fixed cell", "program": "dft", "known_error": "It wasn't checked against measurement; in our tests larger cells changed it by up to 0.52 eV, and may change it by more where the two atoms aren't neighbours or leave their sites."}, "notes": ["Two nearby atoms of unlike elements, from among Ca, Mn and Sb, were exchanged in an antiferromagnetic supercell of 80 atoms that repeats every 9.5 Å, and all atoms were relaxed in the fixed cell.", "Only the neutral defect was calculated, though in a crystal with a gap a charged one may cost less.", "An element's sites are numbered in the order in which the structure lists them.", "The values leave out spin–orbit coupling.", "The remaining notes are on the crystal's structure and ground state.", "A real form can lie above another if it is made at high pressure or temperature. DFT can also misrank two forms, as r²SCAN puts rutile above anatase, and hcp Co above bcc.", "In our tests on oxides, the gap in r²SCAN with a U missed measured ones by 0.5 eV on average, and was about as often too wide as too narrow.", "r²SCAN+U can choose the wrong magnetic order, or give one to a crystal that really has none."], "structure": {"cell": {"a": 5.525, "b": 7.615, "c": 5.613, "beta": 93.96}, "sites": [["Ca", "2e", 0.0205, 0.25, 0.56], ["Ca", "2e", 0.5081, 0.25, 0.0388], ["Mn", "2a", 0, 0, 0], ["Sb", "2d", 0.5, 0, 0.5], ["O", "2e", 0.6018, 0.25, 0.4625], ["O", "2e", 0.9194, 0.25, 0.9653], ["O", "4f", 0.1977, 0.0473, 0.2966], ["O", "4f", 0.32, 0.0497, 0.7787]], "relaxed_in": "r²SCAN+U (U = 1.7 eV on Mn)", "starting_structure": "a calculated one from the Materials Project"}, "values": {"energy_to_exchange_two_nearby_atoms_eV": 0.38}, "ground_state": {"method": "r²SCAN+U", "program": "dft", "energy_above_hull_meV_per_atom": 14, "magnetic_order": "antiferromagnetic"}, "notes_on_the_results": {"notes": ["The cheapest pair is Mn–Sb (4.07 Å), whose exchange takes 0.38 eV.", "The mean distance to the atoms that were nearest to each site goes from 1.96 to 1.98 Å with Sb on Mn's site (4 O) and from 1.98 to 1.95 Å with Mn on Sb's site (6 O, which end at 1.83 to 2.16 Å).", "The exchanged atoms' moments: Mn +2.6 μB, against +3.4 on its own site. Each is counted in a sphere whose size follows the atom's shortest bond, so part of a change can come from that. The crystal's gap in r²SCAN+U is 0.98 eV, and the swap leaves 1.0 electrons in levels about 0.1 eV under the conduction band. Further filled levels lie up to about 0.1 eV above the valence band. In so small a cell, the swap's energy can lie 0.5 eV from a lone one's.", "With a U, electrons can settle in several states. Those beside the swap weren't fully searched, and no start moved an electron between atoms, so a lower state may have been missed. This cell has ended with little or no gap above its highest filled level, which makes that likelier.", "A learned potential (PET-OMat) gave DFT its first guesses, and found no other low minimum by pushing the atoms around this pair, leaving aside any in which it goes back. Also relaxed: Mn–Sb (3.80 Å), 0.21 eV higher. Further pairs were relaxed only with that potential, which puts Ca2–Mn (3.34 Å), Ca2–Mn (3.39 Å), Ca1–Mn (3.13 Å) and 4 more higher, though it can misrank them.", "The remaining notes are on the crystal's structure and ground state.", "Another structure of this formula, one from the Materials Project in space group P-1, lies 13 meV per atom below the crystal."]}, "run_times": {"this_property": ["The learned potential PET-OMat, relaxations of a supercell with an antisite pair (80 atoms, 9 defect positions): 84 s on 16 vCPUs (AMD EPYC).", "r²SCAN+U relaxation in a fixed cell, 3 runs (80 atoms, 12 k-points, spin-polarised): from 2.7 min (6 steps) to 6.0 min (8 steps) on 16 vCPUs (Intel Xeon), summing to 13 min.", "r²SCAN+U single point, 15 runs (spin-polarised): from 16 s (40 atoms, 24 k-points) to 6.4 min (80 atoms, 45 k-points) on 16 vCPUs, summing to 31 min.", "Together these used 12 vCPU-hours.", "Its runs, timed or not, include those on the perfect crystal."]}}